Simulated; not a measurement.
{"formula": "Na5CoO2S", "space_group": "P4/mmm", "property": "electronic permittivity and Born charges", "method": {"name": "HSE06 perturbation theory, with the ions held, on the structure from r²SCAN, in its magnetic order", "program": "dft", "known_error": "In our tests of HSE06 on 15 magnetic insulators, beside four in which it gave no value or didn't finish, the electronic permittivity was typically 6% from the measured one, and no crystal's mean error was much over 10%, except in two compounds of Eu, whose values were 20 and 51% too high."}, "notes": ["The indices and the reflectance, at normal incidence, hold well below the gap and above the vibrations, and the polarisability is by Clausius and Mossotti's relation. A single permittivity is a mean over directions, and the single index and the reflectance follow from the mean electronic permittivity. The principal indices are listed lowest first, and the birefringence is their spread.", "Tensors have x along a and y in the plane of a and b, and a Born tensor is that of the atom at its site's listed position, with a row for each direction of the field. An element's sites are numbered in the structure's order.", "The structure's stability wasn't tested in HSE06.", "The remaining notes are on the crystal's structure and ground state.", "r²SCAN can choose the wrong magnetic order, or give one to a crystal that really has none.", "r²SCAN puts the magnetic metals Cr, Fe and Co too low in energy beside many of their compounds, so this crystal's energy above the hull may be too high."], "caution": "Some of these results are doubtful; see the notes after them.", "structure": {"cell": {"a": 4.558, "c": 7.973}, "sites": [["Na", "1a", 0, 0, 0], ["Na", "4i", 0, 0.5, 0.2479], ["Co", "1b", 0, 0, 0.5], ["O", "2g", 0, 0, 0.2815], ["S", "1c", 0.5, 0.5, 0]], "relaxed_in": "r²SCAN", "starting_structure": "a measured one from the Crystallography Open Database"}, "values": {"electronic_permittivity": 3.35, "refractive_index": 1.83, "principal_refractive_indices": [1.746, 1.872, 1.872], "birefringence": 0.126, "reflectance_below_the_gap": 0.086, "electronic_polarisability_Å3_per_formula_unit": 17.4, "electronic_permittivity_tensor": [[3.5, 0, 0], [0, 3.5, 0], [0, 0, 3.05]], "born_charges_e": [{"site": "Na1", "mean": 1.14, "tensor": [[1.19, 0, 0], [0, 1.19, 0], [0, 0, 1.03]]}, {"site": "Na2", "mean": 1.01, "tensor": [[0.92, 0, 0], [0, 1.1, 0], [0, 0, 1.0]]}, {"site": "Co", "mean": -0.36, "tensor": [[-1.58, 0, 0], [0, -1.58, 0], [0, 0, 2.06]]}, {"site": "O", "mean": -1.42, "tensor": [[-0.81, 0, 0], [0, -0.81, 0], [0, 0, -2.64]]}, {"site": "S", "mean": -1.96, "tensor": [[-2.04, 0, 0], [0, -2.04, 0], [0, 0, -1.81]]}]}, "ground_state": {"method": "r²SCAN", "program": "dft", "energy_above_hull_meV_per_atom": 6, "magnetic_order": "antiferromagnetic"}, "notes_on_the_results": {"notes": ["Where the gap without exact exchange is narrow or closed, as it is here, HSE06's electronic permittivity can be far off.", "The remaining notes are on the crystal's structure and ground state.", "Without a U, the gap in r²SCAN of a compound with moments on an open d shell can be several times too narrow."]}, "run_times": {"this_property": ["HSE06 single point (18 atoms, 32 k-points, spin-polarised): 41 s on 16 vCPUs (Intel Xeon).", "HSE06 DFPT permittivity and Born charges with their ground state (18 atoms, 32 k-points, further k-points of its own for the field's response, spin-polarised): 3.8 min on 32 vCPUs (Intel Xeon).", "Together these used 2.2 vCPU-hours."]}}